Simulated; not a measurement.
{"formula": "Hf4InC2Se", "space_group": "P-6m2", "property": "orbital make-up of the electronic states", "method": {"name": "r²SCAN, with Löwdin's projections of the states", "program": "our DFT code", "known_error": "In our tests on 61 crystals, our DFT code and VASP agreed within 0.05 eV on a centre and 1 point on a share nine times in ten, but another choice of orbitals often changes a share by 10 to 60% of itself, and typically moves a centre by 0.1 eV, or by 0.3 for an early metal's d and 0.7 for a metal's p."}, "notes": ["Our DFT code projects the states on free atoms' orbitals, made orthogonal by Löwdin's method, and our own script averages over energy, so counts and shares are approximate.", "A shell's centre is the mean energy of the middle 80% of its filled states, over all its element's atoms, and its marks are the means around their 10% and 90% points. Its count includes its share of the bonds, so a formally empty shell has one too.", "Energies are from the Fermi level, and states are counted down to −17 eV. A shell may have gaps between its marks, so its centre is a mean and needn't be a level. Weight in a distant band can pull a mark far out, and the centre too.", "Densities of states are of both spins, and are converged to about 5%, except beside narrow peaks and in dips. Those at the Fermi level are averaged over about 0.1 eV, so beside a steep edge they take in its tail.", "The rest of the states lies in shells that aren't named, such as most elements' outer s, or in no orbital, as between the atoms. Most metals' empty p shells aren't projected on, so their neighbours' counts and shares take in part of that weight.", "These states are calculated without spin–orbit coupling, which would split Hf 5d, In 5p and Se 4p."], "structure": {"cell": {"a": 3.373, "c": 13.586}, "sites": [["Hf", "2g", 0, 0, 0.3571], ["Hf", "2h", "1/3", "2/3", 0.1806], ["In", "1a", 0, 0, 0], ["C", "2i", "2/3", "1/3", 0.2689], ["Se", "1d", "1/3", "2/3", 0.5]], "relaxed_in": "r²SCAN", "starting_structure": "a calculated one from the Open Quantum Materials Database"}, "values": {"filled_shells": {"Hf 5d": {"electrons_per_atom": 2.9, "centre_eV": -3.37, "lower_mark_eV": null, "upper_mark_eV": -0.7}, "In 5s": {"electrons_per_atom": 1.2, "centre_eV": -5.47, "lower_mark_eV": -8.0, "upper_mark_eV": -2.5}, "In 5p": {"electrons_per_atom": 2.2, "centre_eV": -2.54, "lower_mark_eV": -6.6, "upper_mark_eV": -0.9}, "C 2p": {"electrons_per_atom": 3.3, "centre_eV": -3.83, "lower_mark_eV": -5.5, "upper_mark_eV": -2.8}, "Se 4p": {"electrons_per_atom": 4.5, "centre_eV": -5.01, "lower_mark_eV": -7.0, "upper_mark_eV": -2.5}}, "states_at_the_fermi_level_per_eV_per_atom": 0.16, "mean_states_per_eV_per_atom_in_ranges_from_the_fermi_level": {"−1.5 to 0 eV": 0.35, "−0.3 to 0 eV": 0.2, "0 to 0.3 eV": 0.15, "0 to 1.5 eV": 0.33}, "shares_at_the_fermi_level_percent": {"Hf 5d": 82, "In 5p": 7, "C 2p": 3, "In 5s": 2, "Se 4p": 2, "the rest": 4}, "states_at_the_fermi_level_per_eV_per_atom_of_its_element": {"Hf 5d": 0.25, "In 5s": 0.023, "In 5p": 0.093, "C 2p": 0.02, "Se 4p": 0.02}}, "ground_state": {"method": "r²SCAN", "program": "our DFT code", "energy_above_hull_meV_per_atom": 4, "magnetic_order": "none"}, "notes_on_the_results": {"notes": ["Part of Hf 5d lies far down, among the s bands, which pull its lower mark down to −9.2 eV, so that isn't given as a value.", "Within 1.5 eV of the Fermi level the density of states, per eV and atom and averaged over about 0.1 eV, is highest (0.50) at the lower end of that range. Within 1.5 eV of the Fermi level it is lowest (0.14) at +0.15 eV."]}, "run_times": {"this_property": ["Our DFT code, r²SCAN single point with density of states (8 atoms, 432 k-points, 2,420-point k-mesh for the density of states): 92 s on 4 vCPUs (AMD EPYC)."]}}